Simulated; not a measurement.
{"formula": "Rb3Ac2UTe6", "space_group": "C2/m", "property": "electric field gradients and quadrupole couplings", "method": {"name": "r²SCAN+rVV10", "program": "dft", "known_error": "In our tests on 74 crystals, none a known magnet or with a U, 83 quadrupole couplings lay typically 10% from the measured ones, but small ones can be far off, and in four salts with nearly degenerate d orbitals Fe's Mössbauer splittings were mostly 1.6 to 3 times too large."}, "notes": ["The gradients are for atoms at rest. Vzz is the tensor's principal value of largest size. A coupling is the size of eQVzz/h, for the isotope's tabulated quadrupole moment Q (Stone, IAEA, INDC(NDS)-0833, 2021). A site's number counts its element's sites in the structure's order.", "Spin–orbit coupling is left out, which can move the gradients at and beside U and Te. In our tests it moved some heavy elements' by next to nothing, and Bi's in Bi₂Se₃ by over half.", "We haven't compared a gradient at Ac with measurement, so the known error doesn't cover it.", "The gradients are those of the magnetic state, whose order, uneven filling of the orbitals or slight distortion can give a site a gradient or an asymmetry that the structure's symmetry forbids. Where it makes a site's atoms differ, the largest is given. An NQR line leaves out the hyperfine field of that order, which would split it.", "The remaining notes are on the crystal's structure and ground state.", "A partly filled 5f shell has several states in r²SCAN, and a calculation can end in one that is up to 0.1 eV per atom above the lowest, with another gap and another ranking of the magnetic orders.", "The ground state's moments on uranium are the spins alone, without the orbital moments that spin–orbit coupling brings. The real moments on uranium, and their order, may be quite different, or they may vanish.", "With moments on an open 5f shell, the gap in r²SCAN+rVV10 was typically one to two thirds of HSE06's in our tests, both without spin–orbit coupling, which may narrow them.", "With spin–orbit coupling a gap in r²SCAN+rVV10 is usually too narrow, so it needn't be nearer the real one than the gap without.", "r²SCAN+rVV10 can choose the wrong magnetic order, or give one to a crystal that really has none."], "caution": "The crystal's structure or ground state is in some doubt; see the notes after the results.", "structure": {"cell": {"a": 8.276, "b": 14.336, "c": 8.879, "beta": 108.13}, "sites": [["Rb", "2a", 0, 0, 0], ["Rb", "4g", 0, 0.3305, 0], ["Ac", "4h", 0, 0.1663, 0.5], ["U", "2d", 0, 0.5, 0.5], ["Te", "4i", 0.2492, 0, 0.7144], ["Te", "8j", 0.2324, 0.3386, 0.7134]], "relaxed_in": "r²SCAN+rVV10", "starting_structure": "a calculated one from the Alexandria database"}, "values": {"sites": {"Rb1": {"Vzz_1e21_V_per_m2": -2.37, "asymmetry": 0.23, "Vzz_axis": "at 42° to its shortest bond (to Te)", "isotope": "87Rb", "quadrupole_coupling_size_MHz": 7.66, "highest_NQR_line_MHz": 3.87}, "Rb2": {"Vzz_1e21_V_per_m2": -2.22, "asymmetry": 0.04, "Vzz_axis": "at 41° to its shortest bond (to Te)", "isotope": "87Rb", "quadrupole_coupling_size_MHz": 7.16, "highest_NQR_line_MHz": 3.58}, "Ac": {"Vzz_1e21_V_per_m2": 5.54, "asymmetry": 0.02}, "U": {"Vzz_1e21_V_per_m2": null}, "Te1": {"Vzz_1e21_V_per_m2": 1.31, "asymmetry": 0.02}, "Te2": {"Vzz_1e21_V_per_m2": 1.23, "asymmetry": 0.07}}}, "ground_state": {"method": "r²SCAN+rVV10", "program": "dft", "energy_above_hull_meV_per_atom": 4, "magnetic_order": "ferromagnetic", "kind_of_order_is_decided_in_this_method": false}, "notes_on_the_results": {"notes": ["In 10²¹ V/m², Vzz comes out as +0.84 (asymmetry 0.26) at U. That isn't given as a value, since the f shell may be partly filled, and this calculation can't be relied on for which of its orbitals are filled.", "The remaining notes are on the crystal's structure and ground state.", "The magnetic order is undecided, since the lowest states are too close to rank with confidence. The spins lie 8.3 Å or more apart and hardly couple, so they would be paramagnetic at all but the lowest temperatures.", "The gap depends on the order: in r²SCAN+rVV10 and on the same k-points, another state, with opposed spins and no net moment, has a gap that is 0.09 eV wider."]}, "run_times": {"this_property": ["r²SCAN+rVV10 single point with electric field gradients (12 atoms, 96 k-points, spin-polarised): 3.0 min on 16 vCPUs (Intel Xeon)."]}}